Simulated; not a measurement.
{"material": "BiAl₀.₇₅Sc₀.₂₅O₃/NaTa₀.₂₅Sb₀.₇₅O₃ on DyScO₃(001)", "family": "junctions of perovskite oxides", "design": {"substrate": "DyScO3", "face": "001", "first": "BiAl0.75Sc0.25O3", "second": "NaTa0.25Sb0.75O3"}, "junction": "BiAl₀.₇₅Sc₀.₂₅O₃/NaTa₀.₂₅Sb₀.₇₅O₃ on DyScO₃(001)", "structure": "perovskite", "substrate": "DyScO₃", "face": "(001)", "method": {"program": "dft", "version": "0.2.0 for most permittivities and relaxations of superlattices", "settings": "PAW at 520 eV. Each layer is relaxed in r²SCAN as a strained bulk crystal. Its band edges are those of a dielectric-dependent hybrid, which is PBE0 with its share of exact exchange set once to the inverse of the layer's electronic permittivity in r²SCAN. r²SCAN adds the shifts from a finer k-mesh and from spin–orbit coupling. The potentials at the atoms of an r²SCAN superlattice line up the two layers, whose middles are held while the interfaces relax, and the barriers are the mean of its two interfaces'."}, "check_against_measurements": {"summary": "The barrier for holes was compared with five measured junctions (Schafranek et al., 2011; Treske et al., 2015; Baniecki et al., 2017; Kim et al., 2019; Hoffmann et al., 2026), which are too few for a verdict. Two of the five are photoemission values that their authors think 0.3 and 0.4 eV too small, and two more junctions were left out since laboratories disagree. Its mean error was 0.58 eV in a value, more than the measured values' mean size of 0.34 eV, and 0.43 eV in a change between two junctions, which beats predicting no change (0.73 eV) only through one of the five. Two barriers calculated as 1.1 eV were measured as 0.16 and 0.30 eV, and one calculated as −0.54 eV as 0.15 eV. HSE06, which hadn't been chosen beforehand, did better on the same five, with 0.37 eV in a value and 0.16 eV in a change. The barrier for electrons did worse than predicting no change, with a mean error of 1.2 eV on six junctions, whose values were derived from valence offsets and gaps, or from tunnelling fits that their authors call underestimates (Kim et al., 2017 and 2019; Cho et al., 2021). Alloys and the gaps are unchecked.", "properties": {"barrier for holes": {"bar": "missed, with too few cases, an error in a change of 0.43 eV, against a bar of 0.35 and 0.73 for predicting no change, and an error in a value of 0.58 eV, against a bar of 0.17", "least_change_taken_as_resolved": "0.75 eV"}}, "failed": {"barrier for electrons": "an error in a change of 0.83 eV, against a bar of 0.13 and 0.27 for predicting no change"}}, "warnings": "An alloy is one small ordered cell, the interfaces are undoped, and the atoms don't vibrate. Whether a layer could be grown, or would relax its strain, separate or take another structure, is untested. Each bulk layer keeps a centre of inversion, so a ferroelectric is calculated unpolarised. The superlattice's free planes can polarise. In five junctions with a titanate, barring their moves in the plane changed the r²SCAN line-up by up to 0.05 eV. Relaxed in the DFT code's r²SCAN, eleven alloys' lattice constants lay from 0.1% below to 0.8% above the interpolated ones, so an alloy's strains can be out by that much. Two B cations in equal amounts are in rock-salt order, whose gap may be far from a random alloy's. The layers share an AO plane at one interface and a BO₂ plane at the other, and the barriers are the mean of the two. Those planes leave no charge even where the cations' valences differ, so any electron gas is left out.", "definitions": "The barrier for electrons is the second layer's conduction edge less the first's, and that for holes is the first's valence edge less the second's. Of the four methods, the last is the result, and the only one that the check against measurements speaks of. The substrate only sets the lattice in the plane. Strain is positive under tension, against a lattice that in an alloy is interpolated linearly between calculated ones.", "barriers_from_the_first_layer_into_the_second_eV": {"r²SCAN": {"electrons": -1.033, "holes": 0.853}, "HSE06": {"electrons": -0.947, "holes": 1.108}, "dielectric-dependent hybrid": {"electrons": -0.76, "holes": 1.53}, "that hybrid with spin–orbit coupling": {"electrons": -0.232, "holes": 1.49}}, "calculated_alignment": "staggered (type II)", "layers": [{"material": "BiAl₀.₇₅Sc₀.₂₅O₃", "is_an_ordered_model_of_an_alloy": true, "strains_along_the_cell_vectors_in_the_plane_percent": [2.39, 2.39], "principal_strains_in_the_plane_percent": [2.39, 2.39], "strain_along_the_growth_percent": -1.59, "mean_bonds_A": {"Al–O": 1.953, "Sc–O": 2.099}, "mean_B_O_B_angles_degrees": {"in the plane": 155.7, "across the plane": 154.0}, "electronic_permittivity_r2scan": 6.03, "share_of_exact_exchange": 0.166, "orbitals_of_the_edges_r2scan": {"valence": {"O 2s": 0.007, "O 2p": 0.846, "Bi 6s": 0.122, "Bi 6p": 0.014}, "conduction": {"O 2s": 0.126, "O 2p": 0.152, "Sc 3d": 0.033, "Bi 6p": 0.678}}, "gap_eV": {"r²SCAN": 2.601, "HSE06": 3.216, "dielectric-dependent hybrid": 3.32, "that hybrid with spin–orbit coupling": 2.839}, "structure_before_relaxing_A": {"symbols": ["O", "O", "O", "O", "O", "O", "O", "O", "O", "O", "O", "O", "Al", "Al", "Al", "Sc", "Bi", "Bi", "Bi", "Bi"], "cell": [[5.567, 0.0, 0.0], [0.0, 5.567, 0.0], [0.0, 0.0, 7.579774]], "positions": [[1.252575, 1.530925, -0.189521], [4.036075, 1.252575, 0.189521], [1.530925, 4.314425, -0.189521], [4.314425, 4.036075, 0.189521], [0.278311, 0.0, 1.894943], [2.505189, 2.7835, 1.894943], [1.252575, 1.530925, 3.979408], [4.036075, 1.252575, 3.600366], [1.530925, 4.314425, 3.979408], [4.314425, 4.036075, 3.600366], [-0.278311, 0.0, 5.68483], [3.061811, 2.7835, 5.68483], [0.0, 0.0, 0.0], [2.7835, 2.7835, 0.0], [0.0, 0.0, 3.789887], [2.7835, 2.7835, 3.789887], [2.7835, 0.0, 1.894943], [0.0, 2.7835, 1.894943], [2.7835, 0.0, 5.68483], [0.0, 2.7835, 5.68483]]}, "structure_after_relaxing_A": {"symbols": ["O", "O", "O", "O", "O", "O", "O", "O", "O", "O", "O", "O", "Al", "Al", "Al", "Sc", "Bi", "Bi", "Bi", "Bi"], "cell": [[5.567, 0.0, 0.0], [0.0, 5.567, 0.0], [0.033515, -0.000757, 7.565535]], "positions": [[1.304018, 1.487325, 7.232599], [4.008067, 1.214346, 0.308547], [1.592449, 4.351897, 7.256989], [4.296497, 4.078917, 0.332937], [0.414025, 0.144776, 1.858101], [2.35603, 2.845798, 1.781188], [1.05408, 1.603764, 4.011944], [4.043146, 1.093708, 3.430625], [1.55737, 4.472535, 4.134911], [4.546435, 3.962478, 3.553591], [5.18649, -0.145534, 5.707434], [3.244486, 2.720445, 5.784348], [-0.0, 0.0, 0.0], [2.7835, 2.7835, -0.0], [0.016758, -0.000379, 3.782768], [2.800258, 2.783121, 3.782768], [2.930572, -0.171101, 1.789263], [0.055222, 2.448603, 1.924677], [2.669943, 0.170344, 5.776272], [-0.021706, 3.11764, 5.640859]]}}, {"material": "NaTa₀.₂₅Sb₀.₇₅O₃", "is_an_ordered_model_of_an_alloy": true, "strains_along_the_cell_vectors_in_the_plane_percent": [2.3, 2.3], "principal_strains_in_the_plane_percent": [2.3, 2.3], "strain_along_the_growth_percent": -0.6, "mean_bonds_A": {"Ta–O": 1.988, "Sb–O": 1.995}, "mean_B_O_B_angles_degrees": {"in the plane": 157.8, "across the plane": 152.9}, "electronic_permittivity_r2scan": 4.05, "share_of_exact_exchange": 0.247, "orbitals_of_the_edges_r2scan": {"valence": {"O 2p": 0.995}, "conduction": {"O 2s": 0.184, "O 2p": 0.356, "Ta 6s": 0.02, "Ta 5d": 0.01, "Sb 5s": 0.372, "Na 3s": 0.055}}, "gap_eV": {"r²SCAN": 2.422, "HSE06": 3.377, "dielectric-dependent hybrid": 4.09, "that hybrid with spin–orbit coupling": 4.097}, "structure_before_relaxing_A": {"symbols": ["O", "O", "O", "O", "O", "O", "O", "O", "O", "O", "O", "O", "Ta", "Sb", "Sb", "Sb", "Na", "Na", "Na", "Na"], "cell": [[5.567, 0.0, 0.0], [0.0, 5.567, 0.0], [0.0, 0.0, 7.591847]], "positions": [[1.252575, 1.530925, -0.1898], [4.036075, 1.252575, 0.1898], [1.530925, 4.314425, -0.1898], [4.314425, 4.036075, 0.1898], [0.278345, 0.0, 1.897962], [2.505155, 2.7835, 1.897962], [1.252575, 1.530925, 3.985723], [4.036075, 1.252575, 3.606124], [1.530925, 4.314425, 3.985723], [4.314425, 4.036075, 3.606124], [-0.278345, 0.0, 5.693885], [3.061845, 2.7835, 5.693885], [0.0, 0.0, 0.0], [2.7835, 2.7835, 0.0], [0.0, 0.0, 3.795924], [2.7835, 2.7835, 3.795924], [2.7835, 0.0, 1.897962], [0.0, 2.7835, 1.897962], [2.7835, 0.0, 5.693885], [0.0, 2.7835, 5.693885]]}, "structure_after_relaxing_A": {"symbols": ["O", "O", "O", "O", "O", "O", "O", "O", "O", "O", "O", "O", "Ta", "Sb", "Sb", "Sb", "Na", "Na", "Na", "Na"], "cell": [[5.567, 0.0, 0.0], [0.0, 5.567, 0.0], [-0.003535, 0.003568, 7.649463]], "positions": [[1.263374, 1.518023, 7.364609], [4.048459, 1.269098, 0.296108], [1.515006, 4.30147, 7.353355], [4.300091, 4.052545, 0.284854], [0.421838, 0.059051, 1.920618], [2.297837, 2.884817, 1.915173], [1.200931, 1.578767, 4.157502], [3.981547, 1.211813, 3.475166], [1.581917, 4.358755, 4.174297], [4.362534, 3.991801, 3.491961], [5.141627, -0.055483, 5.728846], [3.265627, 2.685751, 5.73429], [0.0, -0.0, -0.0], [2.7835, 2.7835, -0.0], [-0.001768, 0.001784, 3.824732], [2.781732, 2.785284, 3.824732], [2.816907, -0.144235, 1.910533], [-0.049341, 2.649215, 1.912398], [2.746558, 0.147803, 5.73893], [0.045806, 2.921353, 5.737065]]}}], "superlattice": {"thicknesses_A": {"BiAl₀.₇₅Sc₀.₂₅O₃": 20.8, "NaTa₀.₂₅Sb₀.₇₅O₃": 24.9}, "atoms_held": [1, 3, 6, 8, 11, 14, 17, 20, 23, 26, 29, 31, 34, 36, 39, 42, 45, 48, 51, 53, 56, 59, 63, 66, 70, 73, 76, 79, 82, 85, 89, 92, 95, 98, 102, 105, 108, 111, 115, 118], "structure_before_relaxing_A": {"symbols": ["O", "O", "O", "O", "O", "O", "O", "O", "O", "O", "O", "O", "O", "O", "O", "O", "O", "O", "O", "O", "O", "O", "O", "O", "O", "O", "O", "O", "O", "O", "O", "O", "O", "Al", "Al", "Al", "Al", "Al", "Al", "Al", "Al", "Sc", "Sc", "Sc", "Bi", "Bi", "Bi", "Bi", "Bi", "Bi", "Bi", "Bi", "Bi", "Bi", "Bi", "O", "O", "O", "O", "O", "O", "O", "O", "O", "O", "O", "O", "O", "O", "O", "O", "O", "O", "O", "O", "O", "O", "O", "O", "O", "O", "O", "O", "O", "O", "O", "O", "O", "O", "O", "O", "O", "O", "O", "Ta", "Ta", "Ta", "Sb", "Sb", "Sb", "Sb", "Sb", "Sb", "Sb", "Sb", "Sb", "Sb", "Na", "Na", "Na", "Na", "Na", "Na", "Na", "Na", "Na", "Na", "Na", "Na", "Na"], "cell": [[5.567, 0.0, 0.0], [0.0, 5.567, 0.0], [0.080678, 0.009514, 45.665976]], "positions": [[1.35118, 1.497596, 45.33304], [1.304018, 1.487325, 7.232599], [1.337533, 1.486568, 14.798134], [4.041582, 1.213589, 7.874082], [4.075097, 1.212832, 15.439617], [1.639611, 4.362168, 45.35743], [1.592449, 4.351897, 7.256989], [1.625964, 4.35114, 14.822524], [4.330012, 4.07816, 7.898472], [4.363527, 4.077403, 15.464007], [0.414025, 0.144776, 1.858101], [0.44754, 0.144019, 9.423636], [0.481055, 0.143262, 16.989171], [2.35603, 2.845798, 1.781188], [2.389545, 2.845041, 9.346723], [2.42306, 2.844284, 16.912258], [1.05408, 1.603764, 4.011944], [1.087595, 1.603007, 11.577479], [1.12111, 1.60225, 19.143014], [4.043146, 1.093708, 3.430625], [4.076661, 1.092951, 10.99616], [4.110176, 1.092194, 18.561695], [1.55737, 4.472535, 4.134911], [1.590885, 4.471778, 11.700446], [1.6244, 4.471021, 19.265981], [4.546435, 3.962478, 3.553591], [4.57995, 3.961721, 11.119126], [4.613465, 3.960964, 18.684661], [5.18649, 5.421466, 5.707434], [5.220005, 5.420709, 13.272969], [3.244486, 2.720445, 5.784348], [3.278001, 2.719688, 13.349883], [3.311516, 2.718931, 20.915418], [-0.0, 0.0, -0.0], [0.033515, 5.566243, 7.565535], [0.06703, 5.565486, 15.13107], [2.817015, 2.782743, 7.565535], [2.85053, 2.781986, 15.13107], [0.016758, 5.566621, 3.782768], [0.050273, 5.565864, 11.348303], [0.083788, 5.565107, 18.913838], [2.800258, 2.783121, 3.782768], [2.833773, 2.782364, 11.348303], [2.867288, 2.781607, 18.913838], [2.930572, 5.395899, 1.789263], [2.964087, 5.395142, 9.354798], [2.997602, 5.394385, 16.920333], [0.055222, 2.448603, 1.924677], [0.088737, 2.447846, 9.490212], [0.122252, 2.447089, 17.055747], [2.669943, 0.170344, 5.776272], [2.703458, 0.169587, 13.341807], [5.545294, 3.11764, 5.640859], [5.578809, 3.116883, 13.206394], [0.045324, 3.116126, 20.771929], [1.358192, 1.513265, 22.432733], [1.354657, 1.516833, 30.082196], [1.351122, 1.520401, 37.731659], [4.139742, 1.267908, 23.013695], [4.136207, 1.271476, 30.663158], [4.132672, 1.275044, 38.312621], [4.048459, 1.269098, 0.296108], [1.609824, 4.296712, 22.421479], [1.606289, 4.30028, 30.070942], [1.602754, 4.303848, 37.720405], [4.391374, 4.051355, 23.002441], [4.387839, 4.054923, 30.651904], [4.384304, 4.058491, 38.301367], [4.300091, 4.052545, 0.284854], [0.513121, 0.057861, 24.638205], [0.509586, 0.061429, 32.287668], [0.506051, 0.064997, 39.937131], [2.38912, 2.883627, 24.63276], [2.385585, 2.887195, 32.282223], [2.38205, 2.890763, 39.931686], [1.292214, 1.577577, 26.875089], [1.288679, 1.581145, 34.524552], [1.285144, 1.584713, 42.174015], [4.07283, 1.210623, 26.192753], [4.069295, 1.214191, 33.842216], [4.06576, 1.217759, 41.491679], [1.6732, 4.357565, 26.891884], [1.669665, 4.361133, 34.541347], [1.66613, 4.364701, 42.19081], [4.453817, 3.990611, 26.209548], [4.450282, 3.994179, 33.859011], [4.446747, 3.997747, 41.508474], [5.236445, 5.506759, 20.79697], [5.23291, 5.510327, 28.446433], [5.229375, 5.513895, 36.095896], [5.22584, 5.517463, 43.745359], [3.35691, 2.684561, 28.451877], [3.353375, 2.688129, 36.10134], [3.34984, 2.691697, 43.750803], [0.091283, 5.56581, 22.717587], [0.087748, 5.569378, 30.36705], [0.084213, 5.572946, 38.016513], [2.874783, 2.78231, 22.717587], [2.871248, 2.785878, 30.36705], [2.867713, 2.789446, 38.016513], [2.7835, 2.7835, -0.0], [0.089515, 5.567594, 26.542319], [0.08598, 5.571162, 34.191782], [0.082445, 5.57473, 41.841245], [2.873015, 2.784094, 26.542319], [2.86948, 2.787662, 34.191782], [2.865945, 2.79123, 41.841245], [2.90819, 5.421575, 24.62812], [2.904655, 5.425143, 32.277583], [2.90112, 5.428711, 39.927046], [5.608942, 2.648025, 24.629985], [5.605407, 2.651593, 32.279448], [5.601872, 2.655161, 39.928911], [2.841376, 0.143045, 20.807054], [2.837841, 0.146613, 28.456517], [2.834306, 0.150181, 36.10598], [2.830771, 0.153749, 43.755443], [0.137089, 2.920163, 28.454652], [0.133554, 2.923731, 36.104115], [0.130019, 2.927299, 43.753578]]}, "structure_after_relaxing_A": {"symbols": ["O", "O", "O", "O", "O", "O", "O", "O", "O", "O", "O", "O", "O", "O", "O", "O", "O", "O", "O", "O", "O", "O", "O", "O", "O", "O", "O", "O", "O", "O", "O", "O", "O", "Al", "Al", "Al", "Al", "Al", "Al", "Al", "Al", "Sc", "Sc", "Sc", "Bi", "Bi", "Bi", "Bi", "Bi", "Bi", "Bi", "Bi", "Bi", "Bi", "Bi", "O", "O", "O", "O", "O", "O", "O", "O", "O", "O", "O", "O", "O", "O", "O", "O", "O", "O", "O", "O", "O", "O", "O", "O", "O", "O", "O", "O", "O", "O", "O", "O", "O", "O", "O", "O", "O", "O", "O", "Ta", "Ta", "Ta", "Sb", "Sb", "Sb", "Sb", "Sb", "Sb", "Sb", "Sb", "Sb", "Sb", "Na", "Na", "Na", "Na", "Na", "Na", "Na", "Na", "Na", "Na", "Na", "Na", "Na"], "cell": [[5.567, 0.0, 0.0], [0.0, 5.567, 0.0], [0.080678, 0.009514, 45.665976]], "positions": [[1.247266, 1.687127, 45.405503], [1.304018, 1.487325, 7.232599], [1.31737, 1.49079, 14.792387], [4.041582, 1.213589, 7.874082], [4.064716, 1.209678, 15.415503], [1.779453, 4.525943, 45.403477], [1.592449, 4.351897, 7.256989], [1.601587, 4.334832, 14.807224], [4.330012, 4.07816, 7.898472], [4.336999, 4.09655, 15.448181], [0.425471, 0.132084, 1.780403], [0.44754, 0.144019, 9.423636], [0.457934, 0.155933, 16.962896], [2.430291, 2.978556, 1.796398], [2.389545, 2.845041, 9.346723], [2.43323, 2.791893, 16.894431], [1.195678, 1.491488, 4.047981], [1.087595, 1.603007, 11.577479], [1.080421, 1.631391, 19.0603], [4.152, 1.201232, 3.39952], [4.076661, 1.092951, 10.99616], [4.110595, 1.105737, 18.521716], [1.569935, 4.46505, 4.025734], [1.590885, 4.471778, 11.700446], [1.526923, 4.394034, 19.239872], [4.531067, 4.003905, 3.590265], [4.57995, 3.961721, 11.119126], [4.570199, 3.992194, 18.698213], [5.288207, 5.411645, 5.700239], [5.220005, 5.420709, 13.272969], [3.241047, 2.748406, 5.79312], [3.278001, 2.719688, 13.349883], [3.255063, 2.644745, 20.891703], [0.068081, -0.034712, -0.143865], [0.033515, 5.566243, 7.565535], [0.065168, 5.555595, 15.113524], [2.817015, 2.782743, 7.565535], [2.856595, 2.804409, 15.123133], [0.001802, 5.576643, 3.766517], [0.050273, 5.565864, 11.348303], [0.085633, 5.588687, 18.882878], [2.800483, 2.777933, 3.817344], [2.833773, 2.782364, 11.348303], [2.88016, 2.78254, 18.89322], [2.710423, 5.356568, 1.795988], [2.964087, 5.395142, 9.354798], [3.042622, 5.449148, 16.926874], [-0.104222, 2.426419, 1.842192], [0.088737, 2.447846, 9.490212], [0.173932, 2.435319, 16.997521], [2.5127, 0.198903, 5.73854], [2.703458, 0.169587, 13.341807], [5.471689, 3.153977, 5.625132], [5.578809, 3.116883, 13.206394], [0.172636, 3.13378, 20.541461], [1.351976, 1.521827, 22.496057], [1.354657, 1.516833, 30.082196], [1.353824, 1.516438, 37.728066], [4.138497, 1.282647, 23.106273], [4.136207, 1.271476, 30.663158], [4.136416, 1.274983, 38.311304], [4.029458, 1.2984, 0.331805], [1.58676, 4.287336, 22.405427], [1.606289, 4.30028, 30.070942], [1.605538, 4.302289, 37.711596], [4.386451, 4.067239, 23.04851], [4.387839, 4.054923, 30.651904], [4.385897, 4.055077, 38.29727], [4.355524, 4.064515, 0.291201], [0.537288, 0.044083, 24.665785], [0.509586, 0.061429, 32.287668], [0.507051, 0.05294, 39.947187], [2.371104, 2.917158, 24.669817], [2.385585, 2.887195, 32.282223], [2.373138, 2.889807, 39.902162], [1.301728, 1.580992, 26.895908], [1.288679, 1.581145, 34.524552], [1.318089, 1.572924, 42.158476], [4.083713, 1.231782, 26.201724], [4.069295, 1.214191, 33.842216], [4.079165, 1.208057, 41.473414], [1.670557, 4.35655, 26.929466], [1.669665, 4.361133, 34.541347], [1.687421, 4.337053, 42.186153], [4.443248, 4.008323, 26.228045], [4.450282, 3.994179, 33.859011], [4.458596, 3.98854, 41.488872], [5.267934, 5.51973, 20.822909], [5.226015, 5.517297, 28.452132], [5.229375, 5.513895, 36.095896], [5.2474, 5.482071, 43.766156], [3.371177, 2.681544, 28.465031], [3.353375, 2.688129, 36.10134], [3.394571, 2.65275, 43.680863], [0.050413, 5.623533, 22.73882], [0.087748, 5.569378, 30.36705], [0.090527, 5.569104, 38.025934], [2.877008, 2.798811, 22.781001], [2.871248, 2.785878, 30.36705], [2.871285, 2.787259, 38.001824], [2.767873, 2.828073, -0.152024], [0.094873, 5.575231, 26.555889], [0.08598, 5.571162, 34.191782], [0.09675, 5.565429, 41.876569], [2.875915, 2.79291, 26.570892], [2.86948, 2.787662, 34.191782], [2.879251, 2.783403, 41.783421], [2.90238, 5.425114, 24.686985], [2.904655, 5.425143, 32.277583], [2.912069, 5.426932, 39.910963], [5.613235, 2.680813, 24.678544], [5.605407, 2.651593, 32.279448], [5.606951, 2.642297, 39.911484], [2.840289, 0.147579, 20.729911], [2.840994, 0.15077, 28.477637], [2.834306, 0.150181, 36.10598], [2.895339, 0.168598, 43.65172], [0.140637, 2.924924, 28.471065], [0.133554, 2.923731, 36.104115], [0.121266, 2.936337, 43.669417]]}}, "run_times": ["r²SCAN relaxation of a strained layer in the DFT code, 4 runs (20 atoms): 70 to 165 s each on 16 vCPUs (Intel Xeon).", "r²SCAN bands and permittivity of a strained layer in the DFT code, 2 runs (20 atoms): 130 to 190 s each on 16 vCPUs (Intel Xeon).", "r²SCAN, HSE06, dielectric-dependent hybrid and spin–orbit levels of a strained layer in the DFT code, 2 runs (20 atoms): 136 to 147 s each on 16 vCPUs (AMD EPYC, Intel Xeon).", "r²SCAN relaxation of the superlattice (120 atoms): 270 s on 16 vCPUs (Intel Xeon)."]}